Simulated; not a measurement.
{"subject": "Diffusion of Zr along the coincidence interface of Cu(111) with N-terminated TiN(111)", "series": ["Solutes and the host's own atoms diffusing along the coincidence interface of Cu(111) with N-terminated TiN(111), in which the moving element changes", "Diffusion of Zr along interfaces of Cu (fcc), in which the liner or cap changes"], "method": "Plane-wave PAW r²SCAN, at a cutoff of 510 eV, with no spin–orbit coupling, zero-point energy, tunnelling or entropy. The periodic cell has 147 sites and one defect, 8.8 Å from its images. Its size is fixed, as are the atoms at its second interface, 14.0 Å away through the Cu and 8.9 Å on the other side. The perfect crystal's cell has 108 sites, and meshes that are about as dense. A learned potential proposed the defect's forms and the hops between them, some of several atoms at once, from 4.5 Å into the Cu, where heights are negative, to 1.0 Å beyond the interface. The guest wasn't tried on the sites of the TiN or inside that, where it may lie lower. An optimiser of ours then relaxed on r²SCAN's forces the forms that might be lowest, and the forms and saddles of the lowest routes, aiming at 0.03 eV/Å, on 6 k-points and with a Gaussian smearing of 0.25 eV. Those runs had no spin. It passed by those of the host's hops that the potential, corrected by the case's DFT results, put about 0.3 eV or more under their route's top. Hops in which atoms pass from site to site in a ring round the cell were left out. Each relaxed hop was traced from end to end, in steps that move no atom by more than about 1 Å, so a short one may have no points but its ends and its top. No frequencies were calculated. Each energy is a single point on 36 k-points, with a search for lower electronic states, extrapolated from a smearing of 0.15 eV. There the program solves a few k-points and interpolates to the rest, and the search's trials take a coarser mesh. The other methods are such single points on r²SCAN's deciding structures, on 36 k-points, scaled to their own volume of Cu: PBEsol (480 eV, lengths × 0.9964) and RPBE (480 eV, lengths × 1.0269). Lengths, charges and moments are r²SCAN's. A route is a chain of hops that carries Zr on without end, at least partly along the named direction, and its migration barrier is its highest point over that defect's lowest form. A guest and its vacancy or extra atom travel together, within about half the cell's width, so routes on which they part are left out. Each activation energy counts from the lowest state in its own cell, so where the interface binds the mover it can have a higher one than the crystal and still carry more. An activation energy adds the cost of forming that defect from the lowest state of Zr in the same cell, with the host's atoms taken from or given to the perfect crystal.", "known_errors": "In random cases without a gap, a second search, twice as hard and on another potential, changed the easiest direction's value by 0.03 eV on average (2% of the mean value), and by over 0.1 eV in 4 of 32, and the other direction's by 0.02 eV on average (1% of the mean value), and by over 0.1 eV in 3 of 32. In tests, mostly of metals' grain boundaries, a new search in a cell of about twice the area changed the easiest direction's value by 0.15 eV on average (8% of the mean value), and by over 0.1 eV in 7 of 12, and the other direction's by 0.13 eV on average (6% of the mean value), and by over 0.1 eV in 3 of 11. One ordered boundary or interface at 0 K isn't a real one, which is more disordered and has many routes.", "lab_check": "This sort missed its lab check, of activation energies along wires' interfaces. Differences between liners or caps were off by 0.39 eV, or 128% of their measured size. Real liners and caps are often amorphous, and ours are crystals.", "clean_interface": {"method": "r²SCAN", "surface_cells_of_wire_and_partner": [4, 3], "angle_between_their_shortest_lattice_vectors_deg": 30.0, "wire_strain_percent": 0, "partner_principal_strains_percent": [-2.4, -2.4], "wire_thickness_A": 14.0, "partner_thickness_A": 8.9, "wire_atoms_in_a_full_layer": 12, "wire_atoms_added_at_the_interface": 0, "wires_outer_layers": [{"atoms": 12, "spacing_from_the_partners_first_layer_A": 1.69}], "pairs_across_the_interface": {"Cu-N": {"shortest_A": 1.9, "within_2.44_A": {"pairs_per_nm2": 31.6, "mean_A": 2.13}}, "Cu-Ti": {"shortest_A": 2.81, "within_3.5_A": {"pairs_per_nm2": 27.1, "mean_A": 3.06}}}, "work_of_separation_J_m2": 2.07, "work_of_parting_one_layer_within_the_wire_J_m2": 3.47, "found_by": "learned potentials' searches over translations and the number of the wire's atoms, with the lowest forms relaxed in r²SCAN. The orientation and termination were chosen, and the interface was kept sharp."}, "doubts": ["Some of these results are doubtful; see the notes after them."], "in_the_perfect_crystal": [{"defect": "Zr on a site", "searched": {"PET-MAD": {"starts": 5, "forms": 1}, "r²SCAN": {"forms": 1}}, "forms": [{"form": "A", "Zr": {"neighbours_A": {"Cu": [2.63, 2.63, 2.63, 2.63, 2.63, 2.63, 2.63, 2.63, 2.63, 2.64, 2.64, 2.64]}, "next_atom_beyond_those_A": 3.56, "Voronoi_volume_A3": 12.9, "from_the_nearest_Cu_site_A": 0.0, "Bader_charge_e": 1.51}, "over_the_lowest_form_eV": {"r²SCAN": 0.0}}], "lowest_form_over_the_lowest_state_of_Zr_here_eV": {"r²SCAN": 0.0, "PBEsol": 0.0, "RPBE": 0.0}}, {"defect": "Zr in place of Cu, with one Cu vacancy", "searched": {"PET-MAD": {"starts": 20, "forms": 6, "paths": 9}, "r²SCAN": {"forms": 2, "paths": 2}}, "forms": [{"form": "A", "Zr": {"neighbours_A": {"Cu": [2.57, 2.57, 2.57, 2.57, 2.64, 2.64, 2.74, 2.74, 2.74, 2.74, 2.83]}, "next_atom_beyond_those_A": 3.25, "Voronoi_volume_A3": 14.6, "from_the_nearest_Cu_site_A": 0.35, "Bader_charge_e": 1.55}, "emptiest_Cu_site_before_it_was_emptied": {"neighbours_A": {"Cu": [2.53, 2.53, 2.53, 2.53, 2.53, 2.53, 2.53, 2.53, 2.53, 2.53, 2.53, 2.53]}, "next_atom_beyond_those_A": 3.58, "Voronoi_volume_A3": 11.4}, "nearest_atom_to_that_site_now_A": 2.18, "Zr_to_that_A": 2.18, "over_the_lowest_form_eV": {"r²SCAN": 0.0}}, {"form": "B", "Zr": {"neighbours_A": {"Cu": [2.62, 2.63, 2.63, 2.63, 2.63, 2.63, 2.63, 2.64, 2.64, 2.64, 2.65, 2.65]}, "next_atom_beyond_those_A": 3.54, "Voronoi_volume_A3": 12.9, "from_the_nearest_Cu_site_A": 0.03, "Bader_charge_e": 1.51}, "emptiest_Cu_site_before_it_was_emptied": {"neighbours_A": {"Cu": [2.53, 2.53, 2.53, 2.53, 2.53, 2.53, 2.53, 2.53, 2.53, 2.53, 2.53, 2.53]}, "next_atom_beyond_those_A": 3.58, "Voronoi_volume_A3": 11.4}, "nearest_atom_to_that_site_now_A": 2.42, "Zr_to_that_A": 4.36, "over_the_lowest_form_eV": {"r²SCAN": 0.24}}], "lowest_form_over_the_lowest_state_of_Zr_here_eV": {"r²SCAN": 0.86, "PBEsol": 0.96, "RPBE": 0.81}, "main_hops": [{"hop": 1, "between_forms": ["A", "A"], "atoms_that_move_A": [["Zr", 1.84]], "Zr_at_the_top": {"neighbours_A": {"Cu": [2.49, 2.49, 2.5, 2.5, 2.8, 2.81, 2.81, 2.81]}, "next_atom_beyond_those_A": 3.27, "Voronoi_volume_A3": 15.7, "Bader_charge_e": 1.59}, "top_over_its_two_ends_eV": {"r²SCAN": [0.28, 0.28]}, "top_over_the_lowest_form_eV": {"r²SCAN": 0.28}}, {"hop": 2, "between_forms": ["A", "B"], "atoms_that_move_A": [["Cu", 2.4]], "Cu_at_the_top": {"neighbours_A": {"Cu": [2.33, 2.34, 2.35, 2.35]}, "next_atom_beyond_those_A": 2.7, "Voronoi_volume_A3": 14.4, "Bader_charge_e": -0.0}, "top_over_its_two_ends_eV": {"r²SCAN": [0.7, 0.45]}, "top_over_the_lowest_form_eV": {"r²SCAN": 0.7}}], "lowest_route_in_any_direction": {"hops_in_a_repeat": 7, "repeat_A": 2.53, "highest_hop": 2, "migration_barrier_eV": {"r²SCAN": 0.7, "PBEsol": 0.71, "RPBE": 0.58}}}, {"defect": "Zr as an interstitial, or on a site beside an interstitial Cu atom", "not_calculated": "The learned potential put this defect's forms, and any routes that it found, over 1 eV above another's."}], "at_the_interface": [{"defect": "Zr on a site", "searched": {"PET-MAD": {"starts": 20, "forms": 4}, "r²SCAN": {"forms": 1}}, "forms": [{"form": "A", "Zr": {"height_A": -0.49, "neighbours_A": {"N": [2.09, 2.1, 2.2]}, "next_atom_beyond_those_A": 2.59, "Voronoi_volume_A3": 11.6, "from_the_nearest_Cu_site_A": 0.73, "Bader_charge_e": 1.93}, "over_the_lowest_form_eV": {"r²SCAN": 0.0}}]}, {"defect": "Zr in place of Cu, with one Cu vacancy", "searched": {"PET-MAD": {"starts": 96, "forms": 60, "paths": 172}, "r²SCAN": {"forms": 9, "paths": 6, "further_tops_looked_at": 5}}, "forms": [{"form": "A", "Zr": {"height_A": -0.49, "neighbours_A": {"N": [2.07, 2.08, 2.18]}, "next_atom_beyond_those_A": 2.55, "Voronoi_volume_A3": 12.8, "from_the_nearest_Cu_site_A": 0.74, "Bader_charge_e": 1.99}, "emptiest_Cu_site_before_it_was_emptied": {"height_A": -0.81, "neighbours_A": {"N": [2.17, 2.18]}, "next_atom_beyond_those_A": 2.51, "Voronoi_volume_A3": 10.9}, "nearest_atom_to_that_site_now_A": 2.19, "Zr_to_that_A": 2.27, "over_the_lowest_form_eV": {"r²SCAN": 0.0}}, {"form": "B", "Zr": {"height_A": -0.49, "neighbours_A": {"N": [2.07, 2.08, 2.18]}, "next_atom_beyond_those_A": 2.54, "Voronoi_volume_A3": 12.8, "from_the_nearest_Cu_site_A": 0.74, "Bader_charge_e": 1.99}, "emptiest_Cu_site_before_it_was_emptied": {"height_A": -0.81, "neighbours_A": {"N": [2.17, 2.18]}, "next_atom_beyond_those_A": 2.51, "Voronoi_volume_A3": 10.9}, "nearest_atom_to_that_site_now_A": 2.19, "Zr_to_that_A": 2.26, "over_the_lowest_form_eV": {"r²SCAN": 0.05}}, {"form": "C", "Zr": {"height_A": -0.48, "neighbours_A": {"N": [2.09, 2.09, 2.17]}, "next_atom_beyond_those_A": 2.57, "Voronoi_volume_A3": 12.0, "from_the_nearest_Cu_site_A": 0.77, "Bader_charge_e": 1.97}, "emptiest_Cu_site_before_it_was_emptied": {"height_A": -0.81, "neighbours_A": {"N": [2.17, 2.18]}, "next_atom_beyond_those_A": 2.51, "Voronoi_volume_A3": 10.9}, "nearest_atom_to_that_site_now_A": 1.91, "Zr_to_that_A": 4.75, "host_atoms_well_off_their_sites": 2, "over_the_lowest_form_eV": {"r²SCAN": 0.05}}, {"form": "D", "Zr": {"height_A": -0.59, "neighbours_A": {"N": [2.06, 2.11]}, "next_atom_beyond_those_A": 2.37, "Voronoi_volume_A3": 12.9, "from_the_nearest_Cu_site_A": 0.51, "Bader_charge_e": 1.99}, "emptiest_Cu_site_before_it_was_emptied": {"height_A": -0.81, "neighbours_A": {"N": [2.17, 2.18]}, "next_atom_beyond_those_A": 2.51, "Voronoi_volume_A3": 10.9}, "nearest_atom_to_that_site_now_A": 2.21, "Zr_to_that_A": 2.27, "over_the_lowest_form_eV": {"r²SCAN": 0.88}}], "lowest_form_over_the_lowest_state_of_Zr_here_eV": {"r²SCAN": 0.0, "PBEsol": 0.0, "RPBE": 0.0}, "main_hops": [{"hop": 1, "between_forms": ["A", "D"], "atoms_that_move_A": [["Zr", 1.88]], "Zr_at_the_top": {"height_A": -0.63, "neighbours_A": {"N": [2.01, 2.13]}, "next_atom_beyond_those_A": 2.5, "Voronoi_volume_A3": 14.1, "Bader_charge_e": 2.01}, "top_over_its_two_ends_eV": {"r²SCAN": [1.49, 0.61]}, "top_over_the_lowest_form_eV": {"r²SCAN": 1.49}}, {"hop": 2, "between_forms": ["B", "one that isn't listed"], "atoms_that_move_A": [["Zr", 1.92]], "Zr_at_the_top": {"height_A": -0.61, "neighbours_A": {"N": [2.02, 2.12]}, "next_atom_beyond_those_A": 2.48, "Voronoi_volume_A3": 13.9, "Bader_charge_e": 2.01}, "top_over_the_lowest_form_eV": {"r²SCAN": 1.5}}], "lowest_route_along_[-101]": {"hops_in_a_repeat": 14, "repeat_A": {"[-101]": 2.53, "[1-21]": 4.38}, "highest_hop": 2, "migration_barrier_eV": {"r²SCAN": 1.5, "PBEsol": 1.49, "RPBE": 1.55}}, "lowest_route_along_[1-21]": {"hops_in_a_repeat": 14, "repeat_A": {"[-101]": 2.53, "[1-21]": 4.38}, "highest_hop": 2, "migration_barrier_eV": {"r²SCAN": 1.5, "PBEsol": 1.49, "RPBE": 1.55}}}, {"defect": "Zr as an interstitial, or on a site beside an interstitial Cu atom", "searched": {"PET-MAD": {"starts": 153, "forms": 53, "paths": 526}, "r²SCAN": {"forms": 6, "further_tops_looked_at": 2}}, "forms": [{"form": "A", "Zr": {"height_A": -0.48, "neighbours_A": {"N": [2.07, 2.11, 2.24]}, "next_atom_beyond_those_A": 2.6, "Voronoi_volume_A3": 12.0, "from_the_nearest_Cu_site_A": 0.68, "Bader_charge_e": 1.96}, "Cu_atom_farthest_off_a_site": {"height_A": 0.09, "neighbours_A": {"N": [1.9, 1.93, 1.95]}, "next_atom_beyond_those_A": 2.22, "Voronoi_volume_A3": 8.8, "from_the_nearest_Cu_site_A": 1.23}, "Zr_to_that_A": 2.84, "host_atoms_well_off_their_sites": 2, "over_the_lowest_form_eV": {"r²SCAN": 0.0}}, {"form": "B", "Zr": {"height_A": -0.46, "neighbours_A": {"N": [2.09, 2.1, 2.19]}, "next_atom_beyond_those_A": 2.58, "Voronoi_volume_A3": 11.7, "from_the_nearest_Cu_site_A": 0.76, "Bader_charge_e": 1.95}, "Cu_atom_farthest_off_a_site": {"height_A": -2.02, "neighbours_A": {"Cu": [2.16, 2.17, 2.2, 2.21, 2.41, 2.42, 2.56]}, "next_atom_beyond_those_A": 2.8, "Voronoi_volume_A3": 10.5, "from_the_nearest_Cu_site_A": 1.26}, "Zr_to_that_A": 5.13, "host_atoms_well_off_their_sites": 5, "over_the_lowest_form_eV": {"r²SCAN": 0.0}}, {"form": "C", "Zr": {"height_A": -0.49, "neighbours_A": {"N": [2.08, 2.1, 2.25]}, "next_atom_beyond_those_A": 2.59, "Voronoi_volume_A3": 12.1, "from_the_nearest_Cu_site_A": 0.68, "Bader_charge_e": 1.97}, "Cu_atom_farthest_off_a_site": {"height_A": -1.62, "neighbours_A": {"Cu": [2.21, 2.24, 2.24, 2.35, 2.39, 2.4, 2.49, 2.62], "Zr": [2.69], "N": [2.78]}, "next_atom_beyond_those_A": 3.13, "Voronoi_volume_A3": 10.9, "from_the_nearest_Cu_site_A": 1.17}, "Zr_to_that_A": 2.69, "host_atoms_well_off_their_sites": 2, "over_the_lowest_form_eV": {"r²SCAN": 0.06}}], "main_hops": [], "lowest_route_along_[-101]": "None was finished.", "lowest_route_along_[1-21]": "None was finished."}], "result": {"in the perfect crystal": {"carried_in_r²SCAN_by": "Zr in place of Cu, with one Cu vacancy", "activation_energy_eV": {"r²SCAN": 1.55, "PBEsol": 1.67, "RPBE": 1.39}}, "along [-101]": {"carried_in_r²SCAN_by": "Zr in place of Cu, with one Cu vacancy", "activation_energy_eV": {"r²SCAN": 1.5, "PBEsol": 1.49, "RPBE": 1.55}}, "along [1-21]": {"carried_in_r²SCAN_by": "Zr in place of Cu, with one Cu vacancy", "activation_energy_eV": {"r²SCAN": 1.5, "PBEsol": 1.49, "RPBE": 1.55}}, "segregation_energy_eV_negative_if_bound": {"r²SCAN": -2.84, "PBEsol": -2.77, "RPBE": -2.96}, "easiest_top_over_the_lowest_state_in_the_perfect_crystal_eV": {"r²SCAN": -1.34, "PBEsol": -1.28, "RPBE": -1.42}, "easiest_direction_less_the_perfect_crystal_eV": {"r²SCAN": -0.05, "PBEsol": -0.18, "RPBE": 0.16}, "agreement": "The methods disagree on the sign. In PBEsol the activation energy is lower along the interface. In RPBE the activation energy is higher along the interface. In r²SCAN the difference is within 0.05 eV of zero. They span 0.34 eV, or 189% of the largest.", "with_the_segregation_energy_counted": {"about": "That difference plus the segregation energy is the change in the activation energy of the flux of Zr, while it's dilute and in equilibrium with the perfect crystal. A strongly bound one soon fills its sites, and then gains less.", "easiest_direction_less_the_perfect_crystal_eV": {"r²SCAN": -2.9, "PBEsol": -2.95, "RPBE": -2.8}, "agreement": "The methods agree on the sign. In r²SCAN, PBEsol and RPBE that flux has a lower activation energy along the interface. They span 0.15 eV, or 5% of the largest."}, "log10_rates": {"about": "The common logarithm of (kT/h) exp(−E/kT), per second, with that activation energy as E. The prefactor is assumed, and entropies and correlation are left out, so it may be off by a few powers of ten.", "at_100_C": {"easiest direction": {"r²SCAN": -7.4, "PBEsol": -7.2, "RPBE": -8.0, "spread": 0.8}, "perfect crystal": {"r²SCAN": -8.0, "PBEsol": -9.7, "RPBE": -5.9, "spread": 3.8}}, "at_400_C": {"easiest direction": {"r²SCAN": 1.9, "PBEsol": 2.0, "RPBE": 1.5, "spread": 0.5}, "perfect crystal": {"r²SCAN": 1.5, "PBEsol": 0.6, "RPBE": 2.7, "spread": 2.1}}}}, "structures": {"of": "Zr in place of Cu, with one Cu vacancy, at the interface, relaxed in r²SCAN", "cell_A": [[7.5849, 4.3791, 0.0], [-7.5849, 4.3791, 0.0], [0.0, 0.0, 22.9093]], "interface_at_z_A": 11.45, "symbols": "Ti Ti Ti N N N Ti Ti Ti N N N Ti Ti Ti N N N Cu Cu Cu Cu Cu Cu Cu Cu Cu Cu Cu Cu N N N Ti Ti Ti N N N Ti Ti Ti N N N N N N Ti Ti Ti N N N Ti Ti Ti N N N N N N Ti Ti Ti N N N Ti Ti Ti N N N Cu Cu Cu Cu Cu Cu Cu Cu Cu Cu Cu Cu Cu Cu Cu Cu Cu Cu Cu Cu Cu Cu Cu Cu Cu Cu Cu Cu Cu Cu Cu Cu Cu Cu Cu Cu Cu Cu Cu Cu Cu Cu Cu Cu Cu Cu Cu Cu Cu Cu Cu Cu Cu Cu Cu Cu Cu Cu Cu Cu Cu Cu Cu Cu Cu Cu Cu Cu Cu Cu Zr", "lowest_form_A": [[1.69, 2.92, 18.44], [1.68, 0.01, 18.44], [4.21, 1.46, 18.44], [-0.0, 2.92, 19.38], [5.05, 0.01, 19.52], [2.52, 1.47, 19.52], [-0.84, 7.3, 18.44], [-0.85, 4.39, 18.44], [1.68, 5.84, 18.44], [-2.53, 7.3, 19.38], [2.52, 4.38, 19.52], [-0.0, 5.84, 19.52], [4.22, 7.3, 18.44], [4.21, 4.39, 18.44], [6.73, 5.84, 18.44], [2.52, 7.3, 19.38], [7.58, 4.38, 19.52], [5.05, 5.84, 19.52], [-0.0, 2.92, 21.28], [1.27, 0.71, 21.13], [3.8, 0.76, 21.13], [2.5, 2.93, 21.13], [-2.53, 7.3, 21.28], [-1.26, 5.09, 21.13], [1.27, 5.14, 21.13], [-0.03, 7.31, 21.13], [2.52, 7.3, 21.28], [3.8, 5.09, 21.13], [6.33, 5.14, 21.13], [5.03, 7.31, 21.13], [0.12, 2.95, 12.24], [5.08, 0.01, 12.28], [2.58, 1.49, 12.28], [3.4, 0.03, 13.38], [0.87, 1.45, 13.42], [3.45, 2.94, 13.49], [1.71, 0.01, 14.67], [4.25, 1.47, 14.68], [1.7, 2.94, 14.67], [2.54, 1.49, 15.92], [0.03, 2.94, 15.9], [5.08, 0.03, 15.87], [0.85, 1.47, 17.13], [3.38, 2.93, 17.13], [3.39, 0.01, 17.11], [-2.52, 7.34, 12.39], [2.58, 4.39, 12.28], [0.04, 5.86, 12.31], [0.86, 4.45, 13.38], [-1.65, 5.86, 13.28], [0.87, 7.33, 13.27], [-0.82, 4.4, 14.64], [1.71, 5.86, 14.66], [-0.82, 7.32, 14.67], [0.02, 5.86, 15.88], [-2.52, 7.31, 15.9], [2.54, 4.39, 15.91], [-1.67, 5.85, 17.12], [0.85, 7.31, 17.12], [0.85, 4.4, 17.12], [2.57, 7.33, 12.36], [7.6, 4.43, 12.31], [5.09, 5.84, 12.28], [5.94, 4.4, 13.36], [3.4, 5.86, 13.36], [5.95, 7.32, 13.31], [4.24, 4.42, 14.68], [6.76, 5.87, 14.66], [4.26, 7.31, 14.65], [5.08, 5.85, 15.88], [2.54, 7.32, 15.88], [7.61, 4.4, 15.89], [3.38, 5.86, 17.11], [5.91, 7.31, 17.11], [5.91, 4.39, 17.12], [1.2, 2.15, 0.31], [2.46, -0.02, 0.31], [4.98, -0.03, 0.26], [3.71, 2.16, 0.3], [2.39, 1.4, 2.36], [1.13, 3.58, 2.35], [-1.41, 3.59, 2.34], [-0.14, 1.39, 2.34], [1.06, 0.62, 4.4], [-0.21, 2.82, 4.39], [2.32, 2.83, 4.41], [3.58, 0.64, 4.41], [2.26, -0.14, 6.46], [0.99, 2.04, 6.43], [3.51, 2.07, 6.47], [4.76, -0.12, 6.44], [0.88, 3.48, 8.44], [2.16, 1.3, 8.54], [-0.34, 1.28, 8.48], [-1.64, 3.51, 8.45], [3.32, 0.62, 10.58], [0.72, 0.37, 10.5], [-0.59, 2.72, 10.4], [-1.33, 6.52, 0.31], [-0.07, 4.36, 0.31], [2.46, 4.35, 0.26], [1.18, 6.54, 0.3], [-0.14, 5.77, 2.37], [-1.4, 7.96, 2.36], [-3.93, 7.97, 2.36], [-2.67, 5.78, 2.35], [-1.48, 5.02, 4.39], [-2.73, 7.21, 4.42], [-0.2, 7.19, 4.41], [1.07, 5.0, 4.41], [-0.29, 4.25, 6.41], [-1.54, 6.44, 6.47], [1.0, 6.41, 6.46], [2.26, 4.24, 6.48], [-1.53, 7.86, 8.57], [-0.34, 5.62, 8.52], [-2.89, 5.7, 8.51], [-4.13, 7.88, 8.56], [-0.24, 6.8, 10.61], [-1.74, 4.9, 10.52], [-2.8, 7.14, 10.51], [3.73, 6.53, 0.31], [4.99, 4.36, 0.31], [7.51, 4.35, 0.26], [6.23, 6.54, 0.3], [4.92, 5.77, 2.37], [3.66, 7.97, 2.36], [1.12, 7.96, 2.35], [2.39, 5.77, 2.36], [3.59, 5.01, 4.44], [2.33, 7.19, 4.41], [4.85, 7.2, 4.41], [6.12, 5.0, 4.41], [4.81, 4.25, 6.51], [3.53, 6.44, 6.5], [6.04, 6.43, 6.45], [7.33, 4.24, 6.45], [3.47, 7.88, 8.56], [4.74, 5.69, 8.59], [2.17, 5.63, 8.56], [0.95, 7.8, 8.5], [4.62, 7.16, 10.74], [5.92, 4.91, 10.64], [3.47, 5.02, 10.58], [2.18, 7.12, 10.51], [1.88, 2.94, 10.96]], "top_of_the_easiest_route_A": [[1.69, 2.92, 18.44], [1.68, 0.01, 18.44], [4.21, 1.46, 18.44], [-0.0, 2.92, 19.38], [5.05, 0.01, 19.52], [2.52, 1.47, 19.52], [-0.84, 7.3, 18.44], [-0.85, 4.39, 18.44], [1.68, 5.84, 18.44], [-2.53, 7.3, 19.38], [2.52, 4.38, 19.52], [-0.0, 5.84, 19.52], [4.22, 7.3, 18.44], [4.21, 4.39, 18.44], [6.73, 5.84, 18.44], [2.52, 7.3, 19.38], [7.58, 4.38, 19.52], [5.05, 5.84, 19.52], [-0.0, 2.92, 21.28], [1.27, 0.71, 21.13], [3.8, 0.76, 21.13], [2.5, 2.93, 21.13], [-2.53, 7.3, 21.28], [-1.26, 5.09, 21.13], [1.27, 5.14, 21.13], [-0.03, 7.31, 21.13], [2.52, 7.3, 21.28], [3.8, 5.09, 21.13], [6.33, 5.14, 21.13], [5.03, 7.31, 21.13], [0.06, 2.88, 12.29], [5.1, 0.01, 12.27], [2.6, 1.42, 12.3], [3.42, -0.02, 13.38], [0.86, 1.41, 13.55], [3.42, 2.93, 13.33], [1.72, -0.02, 14.68], [4.23, 1.45, 14.67], [1.72, 2.92, 14.67], [2.56, 1.46, 15.91], [0.02, 2.93, 15.91], [5.08, -0.01, 15.9], [0.85, 1.46, 17.12], [3.38, 2.92, 17.12], [3.38, -0.0, 17.12], [-2.49, 7.28, 12.36], [2.55, 4.35, 12.26], [0.0, 5.81, 12.3], [0.89, 4.38, 13.33], [-1.65, 5.83, 13.39], [0.87, 7.3, 13.27], [-0.81, 4.36, 14.66], [1.71, 5.83, 14.65], [-0.81, 7.3, 14.65], [0.02, 5.83, 15.88], [-2.51, 7.3, 15.89], [2.54, 4.36, 15.88], [-1.68, 5.84, 17.12], [0.85, 7.29, 17.12], [0.86, 4.38, 17.12], [2.57, 7.29, 12.36], [7.67, 4.46, 12.24], [5.09, 5.84, 12.31], [5.94, 4.38, 13.3], [3.4, 5.83, 13.35], [5.94, 7.3, 13.35], [4.24, 4.38, 14.65], [6.75, 5.83, 14.67], [4.24, 7.28, 14.66], [5.1, 5.83, 15.87], [2.53, 7.3, 15.88], [7.6, 4.36, 15.9], [3.38, 5.84, 17.11], [5.9, 7.3, 17.12], [5.91, 4.38, 17.12], [1.21, 2.21, 0.32], [2.47, 0.05, 0.3], [5.0, 0.03, 0.26], [3.72, 2.22, 0.3], [2.41, 1.52, 2.36], [1.15, 3.72, 2.36], [-1.38, 3.72, 2.36], [-0.12, 1.52, 2.36], [1.1, 0.83, 4.41], [-0.17, 3.01, 4.42], [2.36, 3.01, 4.41], [3.63, 0.82, 4.39], [2.32, 0.1, 6.43], [1.04, 2.31, 6.49], [3.6, 2.32, 6.42], [4.82, 0.13, 6.44], [0.98, 3.78, 8.6], [2.34, 1.57, 8.43], [-0.29, 1.61, 8.56], [-1.58, 3.84, 8.45], [3.64, 0.77, 10.56], [-0.76, 3.28, 10.5], [-1.32, 6.59, 0.32], [-0.05, 4.43, 0.31], [2.47, 4.41, 0.26], [1.19, 6.6, 0.31], [-0.11, 5.9, 2.37], [-1.37, 8.1, 2.35], [-3.91, 8.09, 2.35], [-2.64, 5.9, 2.35], [-1.43, 5.2, 4.41], [-2.68, 7.4, 4.4], [-0.16, 7.39, 4.42], [1.1, 5.2, 4.42], [-0.22, 4.51, 6.48], [-1.47, 6.69, 6.48], [1.04, 6.69, 6.48], [2.3, 4.49, 6.47], [-1.53, 8.2, 8.54], [-0.27, 6.03, 8.58], [-2.78, 5.99, 8.52], [-4.09, 8.14, 8.5], [-0.2, 7.75, 10.61], [0.86, 5.26, 10.59], [-1.55, 5.5, 10.69], [-2.86, 7.47, 10.5], [3.74, 6.59, 0.32], [5.0, 4.42, 0.31], [7.53, 4.42, 0.26], [6.25, 6.6, 0.31], [4.94, 5.9, 2.37], [3.68, 8.09, 2.35], [1.15, 8.1, 2.35], [2.41, 5.89, 2.35], [3.63, 5.2, 4.42], [2.37, 7.38, 4.4], [4.89, 7.39, 4.41], [6.16, 5.2, 4.42], [4.84, 4.5, 6.48], [3.57, 6.68, 6.48], [6.08, 6.69, 6.47], [7.37, 4.51, 6.47], [3.53, 8.14, 8.54], [4.74, 5.98, 8.6], [2.23, 5.96, 8.52], [1.02, 8.23, 8.51], [4.53, 7.28, 10.85], [5.93, 5.29, 10.58], [3.26, 5.04, 10.56], [2.18, 7.44, 10.48], [1.34, 2.0, 10.85]]}, "notes_on_the_results": {"doubts": ["For Zr on a site, at the interface: in its lowest form the two sides have sheared by 0.5 Å, which one defect couldn't do to a wide interface, so its energy depends on the cell's coverage.", "For Zr in place of Cu, with one Cu vacancy, at the interface: in this narrow cell it can travel through its periodic image, by a closed row of displaced atoms or by leaving a part of itself behind, which is no lone defect's route. Such forms, and the hops whose proposed paths do so, were set aside. ", "For Zr in place of Cu, with one Cu vacancy, at the interface: in its lowest form the two sides have sheared by 0.4 Å, which one defect couldn't do to a wide interface, so its energy depends on the cell's coverage.", "For Zr as an interstitial, or on a site beside an interstitial Cu atom, at the interface: in this narrow cell it can travel through its periodic image, by a closed row of displaced atoms or by leaving a part of itself behind, which is no lone defect's route. Such forms, and the hops whose proposed paths do so, were set aside. ", "For Zr as an interstitial, or on a site beside an interstitial Cu atom, at the interface: in its lowest form the two sides have sheared by 0.4 Å, which one defect couldn't do to a wide interface, so its energy depends on the cell's coverage."]}, "run_times": ["search for forms and paths on the learned potential PET-MAD, 24 runs (107 to 148 atoms): 2 to 4,413 s each on 8 vCPUs (AMD EPYC, Intel Xeon).", "search for forms and paths on the learned potential PET-MAD, 4 runs (146 to 148 atoms): 826 to 4,144 s each on 16 vCPUs (AMD EPYC, Intel Xeon).", "force constants on the learned potential PET-MAD, from which DFT's optimiser starts, 33 runs (146 to 148 atoms): 42 to 174 s each on 8 vCPUs (AMD EPYC, Intel Xeon).", "r²SCAN relaxations of forms, paths and saddles in the DFT code, 13 runs (107 to 148 atoms): 104 to 1,921 s each on 8 vCPUs (AMD EPYC, AMD EPYC 9755).", "r²SCAN single point, with a search for lower electronic states, in the DFT code, 6 runs (107 to 147 atoms): 446 to 1,192 s each on 16 vCPUs (AMD EPYC, AMD EPYC 9755, Intel Xeon).", "PBEsol stresses of the perfect crystal, for its lattice, in the DFT code (1 atoms): 4 s on 16 vCPUs (AMD EPYC).", "PBEsol single point, with a search for lower electronic states, in the DFT code, 4 runs (107 to 147 atoms): 253 to 569 s each on 16 vCPUs (AMD EPYC, Intel Xeon 6975P-C).", "RPBE stresses of the perfect crystal, for its lattice, in the DFT code (1 atoms): 5 s on 16 vCPUs (AMD EPYC).", "RPBE single point, with a search for lower electronic states, in the DFT code, 4 runs (107 to 147 atoms): 441 to 595 s each on 16 vCPUs (AMD EPYC 9755, Intel Xeon 6975P-C).", "r²SCAN relaxations of forms, paths and saddles in the DFT code, 31 runs (146 to 148 atoms): 10 to 147 s each on one H100.", "r²SCAN single point, with a search for lower electronic states, in the DFT code, 11 runs (108 to 148 atoms): 42 to 61 s each on one H100.", "PBEsol single point, with a search for lower electronic states, in the DFT code, 8 runs (108 to 148 atoms): 26 to 37 s each on one H100.", "RPBE single point, with a search for lower electronic states, in the DFT code, 8 runs (108 to 148 atoms): 26 to 43 s each on one H100."]}